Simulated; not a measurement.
{"formula": "Ti5CoNi4", "space_group": "P4/mmm", "property": "Bader charges", "method": {"name": "r²SCAN, with Bader's analysis of the density", "program": "our DFT code", "known_error": "In our tests on over 100 crystals, our DFT code's and VASP's mean charges of an element differed by 0.01 e in the median, and by about 0.3 e at most, in perchlorates, where our DFT code's match a calculation with all the electrons."}, "notes": ["Sites are numbered by element in the order of the structure's list, and are given only where an element's atoms differ by 0.05 e or more.", "A Bader charge is not an oxidation state: in a salt it's usually smaller, and in an alloy it also counts how the atoms share the space.", "Our own script averages the atoms' charges, and gives any maximum of the density on a bond between two like atoms of a non-metal or metalloid to those atoms.", "Electrons between the atoms, as in an electride, count as an atom's unless the density has a maximum there.", "The remaining notes are on the crystal's structure and ground state.", "r²SCAN puts the magnetic metals Cr, Fe and Co too low in energy beside many of their compounds, so one that has been made can seem unstable, most of all where that element is among its competing phases.", "r²SCAN can give a metal moments that are too large, or that the real one lacks, and can choose the wrong order."], "caution": "The crystal's structure or ground state is in some doubt; see the notes after the results.", "structure": {"cell": {"a": 2.944, "c": 15.496}, "sites": [["Ti", "1a", 0, 0, 0], ["Ti", "2g", 0, 0, 0.2012], ["Ti", "2g", 0, 0, 0.4021], ["Co", "1d", 0.5, 0.5, 0.5], ["Ni", "2h", 0.5, 0.5, 0.0908], ["Ni", "2h", 0.5, 0.5, 0.3113]], "relaxed_in": "r²SCAN", "starting_structure": "a calculated one from the Alexandria database"}, "values": {"mean_charges_e": {"Ti": 1.31, "Co": -1.26, "Ni": -1.32}, "charges_of_unlike_sites_e": {"Ti1": 1.36, "Ti2": 1.25, "Ti3": 1.34}, "mean_basin_volumes_Å3": {"Ti": 10.2, "Co": 16.2, "Ni": 16.8}}, "ground_state": {"method": "r²SCAN", "program": "our DFT code", "energy_above_hull_meV_per_atom": 55, "magnetic_order": "ferrimagnetic", "kind_of_order_is_decided_in_this_method": false}, "notes_on_the_results": {"notes": ["The remaining notes are on the crystal's structure and ground state.", "The magnetic order is undecided, since the lowest states are too close to rank with confidence."]}, "run_times": {"this_property": ["Our DFT code, r²SCAN single point with Bader charges (10 atoms, 676 k-points, spin-polarised): 1.9 min on 4 vCPUs (AMD EPYC)."]}}